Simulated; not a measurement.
{"formula": "Y4Ni2In5", "space_group": "P2/m", "property": "plasma frequency and Fermi velocity", "method": {"name": "r²SCAN", "program": "The DFT code and BoltzTraP2 26.3.1", "known_error": "In our tests on 28 metals, its plasma frequencies missed the measured ones by 13% in the median and were mostly too high, most of all in the magnets Fe and FeSn, at 1.7 and 2.6 times the measured."}, "notes": ["BoltzTraP2 interpolated the bands from 4522 irreducible k-points. The sums over the Fermi surface are at 300 K, without spin–orbit coupling. The plasma frequency is Drude's, unscreened. All electrons are taken to have one mean free path λ, which isn't calculated. Correlations that make electrons heavier are left out."], "values": {"plasma_frequency_eV": 3.91, "rms_fermi_velocity_1e5_m_per_s": 4.74, "resistivity_times_mean_free_path_1e-16_ohm_m2": 16.7, "lowest_plasma_frequency_eV": 2.9, "highest_plasma_frequency_eV": 5.33, "resistivity_times_mean_free_path_along_best_axis_1e-16_ohm_m2": 9.39, "resistivity_times_mean_free_path_along_worst_axis_1e-16_ohm_m2": 27.9}, "structure": {"cell": {"a": 7.602, "b": 3.587, "c": 9.447, "beta": 94.28}, "sites": [["Y", "2m", 0.2826, 0, 0.5589], ["Y", "2m", 0.3243, 0, 0.1516], ["Ni", "2n", 0.4326, 0.5, 0.369], ["In", "1b", 0, 0.5, 0], ["In", "2n", 0.0515, 0.5, 0.3251], ["In", "2n", 0.3303, 0.5, 0.8487]], "relaxed_in": "r²SCAN", "starting_structure": "a calculated one from the Alexandria database"}, "ground_state": {"method": "r²SCAN", "program": "dft", "energy_above_hull_meV_per_atom": 55, "magnetic_order": "none"}, "notes_on_the_results": {"notes": ["The plasma frequency is 5.33 eV along b, 3.01 at 14° from [101] and 2.90 at 22° from a, with a root mean square of 3.91. On their own k-mesh, these sums have 0.61 states per eV and atom at the Fermi level.", "The resistivity times λ is 9.39 × 10⁻¹⁶ Ω m² along b, 27.0 at 9° from c and 27.9 at 9° from the normal to the bc plane, with a harmonic mean of 16.7."]}, "run_times": {"this_property": ["r²SCAN single point with band energies, 12 runs (11 atoms, 180 k-points): from 12 s (bands at 84 k-points) to 50 s (bands at 1,507 k-points) on 16 vCPUs (AMD EPYC), summing to 5.7 min.", "BoltzTraP2, band interpolation and Boltzmann transport, 4 runs (11 atoms, 8 bands): from 4 s (84 irreducible k-points) to 14 s (1,620 irreducible k-points) on 4 vCPUs (AMD EPYC), summing to 27 s.", "BoltzTraP2, band interpolation and Boltzmann transport (11 atoms, 8 bands, 4,522 irreducible k-points): 63 s on 32 vCPUs (AMD EPYC).", "Together these used 2.1 vCPU-hours."]}}